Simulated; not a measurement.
{"formula": "HfTa2Nb2", "space_group": "R-3m", "property": "orbital make-up of the electronic states", "method": {"name": "r²SCAN, with Löwdin's projections of the states", "program": "our DFT code", "known_error": "In our tests on 61 crystals, our DFT code and VASP agreed within 0.05 eV on a centre and 1 point on a share nine times in ten, but another choice of orbitals often changes a share by 10 to 60% of itself, and typically moves a centre by 0.1 eV, or by 0.3 for an early metal's d and 0.7 for a metal's p."}, "notes": ["Our DFT code projects the states on free atoms' orbitals, made orthogonal by Löwdin's method, and our own script averages over energy, so counts and shares are approximate.", "A shell's centre is the mean energy of the middle 80% of its filled states, over all its element's atoms, and its marks are the means around their 10% and 90% points. Its count includes its share of the bonds, so a formally empty shell has one too.", "Energies are from the Fermi level, and states are counted down to −17 eV. A shell may have gaps between its marks, so its centre is a mean and needn't be a level. Weight in a distant band can pull a mark far out, and the centre too.", "Densities of states are of both spins, and are converged to about 5%, except beside narrow peaks and in dips. Those at the Fermi level are averaged over about 0.1 eV, so beside a steep edge they take in its tail.", "The rest of the states lies in shells that aren't named, such as most elements' outer s, or in no orbital, as between the atoms. Most metals' empty p shells aren't projected on, so their neighbours' counts and shares take in part of that weight.", "These states are calculated without spin–orbit coupling, which would split Hf 5d and Ta 5d."], "values": {"filled_shells": {"Hf 5d": {"electrons_per_atom": 3.0, "centre_eV": -1.67, "lower_mark_eV": -3.5, "upper_mark_eV": -0.3}, "Ta 5d": {"electrons_per_atom": 3.9, "centre_eV": -1.62, "lower_mark_eV": -3.3, "upper_mark_eV": -0.3}, "Nb 4d": {"electrons_per_atom": 4.4, "centre_eV": -1.58, "lower_mark_eV": -3.5, "upper_mark_eV": -0.3}}, "states_at_the_fermi_level_per_eV_per_atom": 1.36, "mean_states_per_eV_per_atom_in_ranges_from_the_fermi_level": {"−1.5 to 0 eV": 1.6, "−0.3 to 0 eV": 1.43, "0 to 0.3 eV": 1.14, "0 to 1.5 eV": 0.71}, "shares_at_the_fermi_level_percent": {"Nb 4d": 37, "Ta 5d": 32, "Hf 5d": 15, "the rest": 15}, "states_at_the_fermi_level_per_eV_per_atom_of_its_element": {"Hf 5d": 1.02, "Ta 5d": 1.1, "Nb 4d": 1.27}}, "structure": {"cell": {"a": 4.745, "c": 14.414}, "sites": [["Hf", "3a", 0, 0, 0], ["Ta", "6c", 0, 0, 0.205], ["Nb", "6c", 0, 0, 0.4072]], "relaxed_in": "r²SCAN", "starting_structure": "a calculated one from the Alexandria database"}, "ground_state": {"method": "r²SCAN", "program": "our DFT code", "energy_above_hull_meV_per_atom": 47, "magnetic_order": "none"}, "notes_on_the_results": {"notes": ["Within 1.5 eV of the Fermi level the density of states, per eV and atom and averaged over about 0.1 eV, is highest (2.16) at −1.30 eV. It stays above half of that from −1.53 to +0.18 eV, which reaches beyond those 1.5 eV. Within 1.5 eV of the Fermi level it is lowest (0.33) at +1.05 eV."]}, "run_times": {"this_property": ["Our DFT code, r²SCAN single point with density of states (5 atoms, 9×9×9 k-mesh, 17×17×17 k-mesh for the density of states): 15 s on 16 vCPUs (AMD EPYC)."]}}